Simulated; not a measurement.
{"formula": "Ti5Pd5Pt2", "space_group": "C2/m", "property": "Bader charges", "method": {"name": "r²SCAN, with Bader's analysis of the density", "program": "our DFT code", "known_error": "In our tests on over 100 crystals, our DFT code's and VASP's mean charges of an element differed by 0.01 e in the median, and by about 0.3 e at most, in perchlorates, where our DFT code's match a calculation with all the electrons."}, "notes": ["Sites are numbered by element in the order of the structure's list, and are given only where an element's atoms differ by 0.05 e or more.", "A Bader charge is not an oxidation state: in a salt it's usually smaller, and in an alloy it also counts how the atoms share the space.", "Our own script averages the atoms' charges, and gives any maximum of the density on a bond between two like atoms of a non-metal or metalloid to those atoms.", "Electrons between the atoms, as in an electride, count as an atom's unless the density has a maximum there.", "The values leave out spin–orbit coupling."], "values": {"mean_charges_e": {"Ti": 1.3, "Pd": -0.85, "Pt": -1.11}, "charges_of_unlike_sites_e": {"Ti1": 1.48, "Ti2": 1.18, "Ti3": 1.32, "Pd1": -0.63, "Pd2": -0.74, "Pd3": -1.08}, "mean_basin_volumes_Å3": {"Ti": 10.8, "Pd": 18.1, "Pt": 20.0}}, "structure": {"cell": {"a": 12.03, "b": 3.748, "c": 8.999, "beta": 114.44}, "sites": [["Ti", "2a", 0, 0, 0], ["Ti", "4i", 0.154, 0, 0.4843], ["Ti", "4i", 0.258, 0, 0.2359], ["Pd", "2d", 0, 0.5, 0.5], ["Pd", "4i", 0.3435, 0, 0.0016], ["Pd", "4i", 0.4068, 0, 0.7426], ["Pt", "4i", 0.0856, 0, 0.745]], "relaxed_in": "r²SCAN", "starting_structure": "a calculated one from the Alexandria database"}, "ground_state": {"method": "r²SCAN", "program": "our DFT code", "energy_above_hull_meV_per_atom": 100, "magnetic_order": "none"}, "run_times": {"this_property": ["Our DFT code, r²SCAN single point with Bader charges (12 atoms, 480 k-points): 54 s on 16 vCPUs (Intel Xeon)."]}}